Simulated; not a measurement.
{"formula": "Y2O3", "space_group": "R-3c", "property": "effective masses", "method": {"name": "r²SCAN without spin–orbit coupling or phonons, as the bare bands' conductivity masses, averaged over each edge's carriers at 300 K", "program": "The DFT code and BoltzTraP2 26.3.1", "known_error": "We have no test on bands as narrow as its holes', whose masses depend strongly on the functional, and whose real carriers often hop as small polarons, while in our tests the electrons' masses of 12 semiconductors were 8% off HSE06's."}, "notes": ["A carrier's mass is the harmonic mean over directions.", "The distance to the next band is the least at one k-point, among the states within 0.1 eV of the edge.", "Coordinates of k are in the reciprocal axes of the conventional cell.", "The remaining notes are on the crystal's structure and ground state.", "The gap in r²SCAN is typically 20 to 30% too narrow, by our tests."], "caution": "The crystal's structure or ground state is in some doubt; see the notes after the results.", "structure": {"cell": {"a": 5.784, "c": 15.079}, "sites": [["Y", "12c", 0, 0, 0.1417], ["O", "18e", 0.2926, 0, 0.25]], "relaxed_in": "r²SCAN", "starting_structure": "a calculated one from the Open Quantum Materials Database"}, "values": {"electron_mass_mₑ": 0.57, "electron_masses_by_direction_mₑ": {"in the ab plane": 0.66, "along c": 0.45}, "electron_density_of_states_mass_mₑ": 0.56, "effective_density_of_conduction_states_at_300_K_per_cm3": 1e+19, "conduction_bottom_at": "Γ", "distance_to_the_next_conduction_band_eV": 1.2, "hole_mass_mₑ": 3.2, "hole_masses_by_direction_mₑ": {"in the ab plane": 3.4, "along c": 2.9}, "hole_density_of_states_mass_mₑ": 13, "effective_density_of_valence_states_at_300_K_per_cm3": 1.2e+21, "valence_top_at": "near k = (0, 0.5, 0.57)", "distance_to_the_next_valence_band_eV": 0.0}, "ground_state": {"method": "r²SCAN", "program": "dft", "energy_above_hull_meV_per_atom": 50, "magnetic_order": "none"}, "notes_on_the_results": {"notes": ["The remaining notes are on the crystal's structure and ground state.", "The crystal lies 50 meV per atom above another structure of this formula, a measured one (COD 1513300) in space group Ia-3."]}, "run_times": {"this_property": ["r²SCAN single point with band energies, 3 runs (10 atoms, 4×4×4 k-mesh): from 6 s (bands at 1 k-point) to 10 s (bands at 43 k-points) on 4 vCPUs (AMD EPYC), summing to 24 s.", "r²SCAN single point with band energies, 4 runs (10 atoms, 4×4×4 k-mesh): from 8 s (bands at 320 k-points) to 11 s (bands at 262 k-points) on 16 vCPUs (AMD EPYC), summing to 38 s.", "BoltzTraP2, band interpolation and Boltzmann transport (10 atoms, 8 bands, 586 irreducible k-points): 32 s on 4 vCPUs (AMD EPYC).", "Together these used 14 vCPU-minutes."]}}